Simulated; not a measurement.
{"formula": "Ca4GeSi", "space_group": "R-3m", "property": "refractive index and optical absorption", "method": {"name": "r²SCAN by independent particles, moved to HSE06's gap, without excitons, local fields, phonons or spin–orbit coupling", "program": "dft", "known_error": "In our tests on 54 crystals with direct gaps over 1.2 eV, it missed the refractive index measured below the gap by 3% on average, while Abbe numbers were about a quarter too high, and absorption near the edge was often only half the measured."}, "notes": ["The onsets share the error of HSE06's gap. In our tests on 150 semiconductors to which it gave 1 to 4 eV, HSE06 missed the measured gap by 0.3 eV on average, and was up to about 1 eV too narrow in ionic ones.", "Coordinates of k are in the reciprocal axes of the conventional cell."], "caution": "Some of these results are doubtful; see the notes after them.", "structure": {"cell": {"a": 5.068, "c": 24.827}, "sites": [["Ca", "6c", 0, 0, 0.1251], ["Ca", "6c", 0, 0, 0.3751], ["Ge", "3a", 0, 0, 0], ["Si", "3b", 0, 0, 0.5]], "relaxed_in": "r²SCAN", "starting_structure": "a guess, made by putting other elements into another crystal's structure, and relaxing or resizing it with learned potentials"}, "values": {"refractive_index_at_long_wavelengths": 3.17, "electronic_permittivity": 10.1, "refractive_index_at_589_nm": 2.99, "birefringence_at_long_wavelengths": 0.0, "birefringence_at_589_nm": 0.007, "abbe_number": null, "onset_of_direct_absorption_at_1_per_μm_eV": 1.03, "onset_above_band_gap_eV": 0.01, "onset_of_direct_absorption_at_10_per_μm_eV": 1.37, "direct_absorption_at_589_nm_per_μm": 18, "efficiency_of_an_ideal_solar_cell_0.5_μm_thick_by_direct_absorption_percent": 31.3}, "ground_state": {"method": "r²SCAN", "program": "dft", "energy_above_hull_meV_per_atom": 0, "magnetic_order": "none"}, "notes_on_the_results": {"notes": ["Every transition is moved up by 0.22 eV, which makes the least direct gap 1.02 eV, as in HSE06. That is also its band gap.", "The transition across r²SCAN's least direct gap, at the zone-boundary point k = (0, 0.5, 1), is weak: its Kane energy 2|p|²/m is 0.91 eV, as a mean over polarisations (0.88 across c and 0.96 along c). That is summed over the 2 transitions within about 0.03 eV of the lowest. The first transition at that point whose mean Kane energy is 1 eV or more lies 1.39 eV higher.", "Up to 8 eV, the mean ε₂, smoothed, has peaks of 6.9 at 1.9 eV, 15 at 3.0 eV, 13 at 3.6 eV and 9.9 at 5.0 eV.", "Light of 589 nm lies above the direct gap, so the index there is the real part of a complex one, which we haven't tested and which can change fast with the wavelength. The mean index rises by 0.2977 from 656 to 486 nm, for an Abbe number of 6.7, which doesn't count, since the crystal absorbs at or near those wavelengths.", "Sunlight (AM1.5G) offers 47.1 mA/cm² above the band gap of 1.02 eV, of which a film 500 nm thick on a mirror, with no reflection at its front, absorbs 46.5. With only the radiative loss of a perfect absorber with that gap, a film's efficiency would be 31.3%.", "The remaining notes are on the crystal's structure and ground state.", "At its size, the gap in r²SCAN is typically 20 to 40% too narrow, by our tests, and can be under half the real one."]}, "run_times": {"this_property": ["HSE06 single point with band energies, 2 runs (6 atoms, 108 k-points): 17 s (bands at 1 k-point) and 21 s (bands at 4 k-points) on 16 vCPUs (AMD EPYC).", "r²SCAN single point with independent-particle optics, 2 runs (6 atoms, 196 k-points): 10 s (1 k-point for the optics, 31 empty bands) and 4.2 min (53 empty bands) on 4 vCPUs (AMD EPYC).", "Together these used 28 vCPU-minutes."]}}